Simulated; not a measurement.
{"formula": "C9H14Cl6N2O4", "space_group": "P2_1", "property": "orbital make-up of the electronic states", "method": {"name": "r²SCAN+rVV10, with Löwdin's projections of the states", "program": "our DFT code", "known_error": "In our tests on 61 crystals, our DFT code and VASP agreed within 0.05 eV on a centre and 1 point on a share nine times in ten, but another choice of orbitals often changes a share by 10 to 60% of itself, and typically moves a centre by 0.1 eV, or by 0.3 for an early metal's d and 0.7 for a metal's p."}, "notes": ["Our DFT code projects the states on free atoms' orbitals, made orthogonal by Löwdin's method, and our own script averages over energy, so counts and shares are approximate.", "A shell's centre is the mean energy of the middle 80% of its filled states, over all its element's atoms, and its marks are the means around their 10% and 90% points. Its count includes its share of the bonds, so a formally empty shell has one too.", "Energies are from the valence-band top, and states are counted down to −12 eV. A shell may have gaps between its marks, so its centre is a mean and needn't be a level. Weight in a distant band can pull a mark far out, and the centre too.", "The shares of the highest filled and the lowest empty state are means over any states that are degenerate with them. Those within 0.3 eV can differ, since a flatter band nearby can outweigh that state.", "The remaining notes are on the crystal's structure and ground state.", "In a crystal of molecules, the gap in r²SCAN+rVV10 was typically 35 to 45% narrower than by G₀W₀ in our tests."], "caution": "Some of these results are doubtful; see the notes after them.", "values": {"filled_shells": {"C 2p": {"electrons_per_atom": 2.5, "centre_eV": -5.02, "lower_mark_eV": -9.0, "upper_mark_eV": -2.4}, "H 1s": {"electrons_per_atom": 0.6, "centre_eV": -5.39, "lower_mark_eV": -10.3, "upper_mark_eV": -2.6}, "O 2p": {"electrons_per_atom": 4.7, "centre_eV": -2.46, "lower_mark_eV": -6.4, "upper_mark_eV": -0.2}, "N 2p": {"electrons_per_atom": 3.7, "centre_eV": -6.71, "lower_mark_eV": -10.4, "upper_mark_eV": -2.8}, "Cl 3p": {"electrons_per_atom": 5.1, "centre_eV": -2.51, "lower_mark_eV": -6.3, "upper_mark_eV": -1.0}}, "shares_within_0.3_eV_of_the_valence_band_top_percent": {"O 2p": 73, "Cl 3p": 16, "C 2p": 5, "N 2p": 2, "H 1s": 1, "the rest": 3}, "shares_within_0.3_eV_of_the_conduction_band_bottom_percent": {"Cl 3p": 41, "C 2p": 18, "O 2p": 3, "H 1s": 1, "the rest": 37}, "shares_of_the_highest_filled_state_percent": {"O 2p": 79, "Cl 3p": 15, "N 2p": 3, "C 2p": 2, "the rest": 1}, "shares_of_the_lowest_empty_state_percent": {"Cl 3p": 42, "C 2p": 15, "O 2p": 2, "H 1s": 1, "the rest": 40}}, "structure": {"cell": {"a": 6.284, "b": 18.909, "c": 6.79, "beta": 96.23}, "sites": [["C", "2a", 0.1306, 0, 0.153], ["C", "2a", 0.148, 0.5283, 0.3453], ["C", "2a", 0.1458, 0.65, 0.2216], ["C", "2a", 0.2475, 0.9302, 0.2377], ["C", "2a", 0.2563, 0.2232, 0.3173], ["C", "2a", 0.3504, 0.6353, 0.1301], ["C", "2a", 0.354, 0.5128, 0.2574], ["C", "2a", 0.364, 0.4357, 0.2026], ["C", "2a", 0.3622, 0.149, 0.3725], ["H", "2a", -0.0128, 0.6123, 0.4563], ["H", "2a", 0.0053, 0.6386, 0.117], ["H", "2a", 0.0083, 0.5155, 0.2413], ["H", "2a", 0.1412, 0.4982, 0.4808], ["H", "2a", 0.1408, 0.7052, 0.268], ["H", "2a", 0.2365, 0.4219, 0.087], ["H", "2a", 0.2559, 0.6162, 0.509], ["H", "2a", 0.2418, 0.5452, -0.0313], ["H", "2a", 0.3452, 0.4037, 0.3329], ["H", "2a", 0.3552, 0.6655, 0.9944], ["H", "2a", 0.4917, 0.6482, 0.2318], ["H", "2a", 0.4911, 0.5279, 0.3624], ["H", "2a", 0.5092, 0.5494, 0.02], ["H", "2a", 0.5172, 0.4222, 0.1519], ["O", "2a", 0.0531, 0.5087, 0.7991], ["O", "2a", 0.2285, 0.0359, 0.0387], ["O", "2a", 0.2621, 0.1099, 0.4774], ["O", "2a", 0.4572, 0.6403, 0.6824], ["N", "2a", 0.1327, 0.6041, 0.3977], ["N", "2a", 0.3654, 0.5591, 0.0788], ["Cl", "2a", 0.0285, 0.7193, 0.7174], ["Cl", "2a", 0.1631, 0.9017, 0.4654], ["Cl", "2a", 0.1759, 0.8627, 0.0546], ["Cl", "2a", 0.3371, 0.2778, 0.529], ["Cl", "2a", 0.3473, 0.2608, 0.1028], ["Cl", "2a", 0.4711, 0.4412, 0.7331]], "relaxed_in": "r²SCAN+rVV10", "starting_structure": "a measured one from the Crystallography Open Database"}, "ground_state": {"method": "r²SCAN+rVV10", "program": "our DFT code", "energy_above_hull_meV_per_atom": 232, "magnetic_order": "none"}, "notes_on_the_results": {"notes": ["What a shell has below the lowest energy that is counted, as in the 2s bands of N, O and F, is left out, so its count can be short. That limit may run through a band here, so the marks and centres of H 1s and N 2p may depend on it.", "The rest of the states lies in shells that aren't named, such as most elements' outer s, or in no orbital, as between the atoms. At the lowest empty state it is so large that the named shells are a poor description.", "The remaining notes are on the crystal's structure and ground state.", "Its volume ends 8% smaller than in the measured structure from which it began. The calculation leaves out thermal and zero-point expansion."]}, "run_times": {"this_property": ["Our DFT code, r²SCAN+rVV10 single point with density of states (70 atoms, 48 k-points, 216-point k-mesh for the density of states): 6.5 min on 16 vCPUs (Intel Xeon)."]}}